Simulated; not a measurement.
{"formula": "Cd3ZnS4", "space_group": "P-43m", "property": "effective masses", "method": {"name": "r²SCAN without spin–orbit coupling or phonons, as the bare bands' conductivity masses, averaged over each edge's carriers at 300 K", "program": "The DFT code and BoltzTraP2 26.3.1", "known_error": "In our tests against HSE06 with spin–orbit coupling, r²SCAN's mean masses were 8% off for the electrons of 12 semiconductors and 13% off for the holes of nine, which were mostly too light."}, "notes": ["The distance to the next band is the least at one k-point, among the states within 0.1 eV of the edge.", "The remaining notes are on the crystal's structure and ground state.", "The gap in r²SCAN is typically 20 to 30% too narrow, by our tests."], "structure": {"cell": {"a": 5.753}, "sites": [["Cd", "3c", 0, 0.5, 0.5], ["Zn", "1a", 0, 0, 0], ["S", "4e", 0.2365, 0.2365, 0.2365]], "relaxed_in": "r²SCAN", "starting_structure": "a calculated one from the Materials Project"}, "values": {"electron_mass_mₑ": 0.17, "electron_density_of_states_mass_mₑ": 0.17, "effective_density_of_conduction_states_at_300_K_per_cm3": 1.7e+18, "conduction_bottom_at": "Γ", "distance_to_the_next_conduction_band_eV": 2.07, "hole_mass_mₑ": 0.94, "hole_density_of_states_mass_mₑ": 2.6, "effective_density_of_valence_states_at_300_K_per_cm3": 1.1e+20, "valence_top_at": "Γ", "distance_to_the_next_valence_band_eV": 0.0}, "ground_state": {"method": "r²SCAN", "program": "dft", "energy_above_hull_meV_per_atom": 13, "magnetic_order": "none"}, "notes_on_the_results": {"notes": ["Three bands meet at the valence top."]}, "run_times": {"this_property": ["r²SCAN single point with band energies, 4 runs (8 atoms, 54 k-points): from 4 s (bands at 20 k-points) to 20 s (bands at 156 k-points) on 4 vCPUs (AMD EPYC), summing to 41 s.", "r²SCAN single point with band energies, 2 runs (8 atoms, 54 k-points, bands at 320 k-points): 11 s each on 16 vCPUs (AMD EPYC).", "BoltzTraP2, band interpolation and Boltzmann transport (8 atoms, 4 bands, 266 irreducible k-points): 10 s on 4 vCPUs (Intel Xeon).", "Together these used 9.3 vCPU-minutes."]}}